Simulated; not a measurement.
{"material": "amorphous Ge₁₂Te₅₁Se₃₇", "family": "selector and phase-change alloys", "design": {"base": "Te", "second": "Se", "second_percent": 37, "third": "Ge", "third_percent": 12, "fourth": null, "fourth_percent": 0}, "nominal_atomic_percent": {"Ge": 12.0, "Se": 37.0, "Te": 51.0}, "method": "One cell of this glass, which learned potentials quenched from the melt and DFT then relaxed. One cell's values scatter about the glass's. The melts were cooled under a load, which was chosen to bring six trial glasses near their measured densities. So fast a quench leaves more disorder than a real glass has, and the composition may really crystallise or unmix. The cells were relaxed in r²SCAN+rVV10 at one k-point, without spin, first by VASP and then more tightly by our DFT code, which moved this cell's atoms by up to 0.11 Å. The density, the neighbours, the spectrum and HSE06's levels are our DFT code's, of the cells as it left them. The moduli, the formation energy and any dielectric constant are VASP's, of the cells as VASP had left them. A cell counts as relaxed if no force is over 0.15 eV/Å. A learned potential proposes how the ions follow a strain or a field, and directions in which it slides are pinned. That can leave one cell's modulus a fifth too high. The moduli are Voigt's averages, an upper bound. Neighbours are counted within 0.4 Å of the sum of their covalent radii but not across four-membered rings, and their means are over the atoms. The mean bond length averages each kind of bond's median. The formation energy is from the elements' crystals and molecules, whose runs had their own cutoff and k-meshes, with no correction. The electrons' responses are plain r²SCAN's. The spectrum is our DFT code's, of independent electrons on a 2×2×2 mesh, with the empty bands raised by HSE06's shift. Tauc's line is fitted where α is 100,000 to 400,000 per cm. The index is at 1550 nm, from that spectrum alone. The index leaves out the defects' absorption, below the Tauc gap or under 0.25 eV in r²SCAN. From that cut up to the foot of the range of Tauc's fit, or to 0.2 eV above the cut if that is higher, ε₂ is capped by a curve of Tauc's form, (1 − cut/E)², which is scaled to meet the spectrum there, so that ε₂ falls to zero with no step. That shape is a choice. The cut, and the share of ε₂ that the cap keeps, are the whole glass's. A nearly gapless cell's index can be a fifth from the others'. In plain r²SCAN this cell's gap is 0.28 eV at Γ, but 0.04 eV on the spectrum's mesh, so a gap at Γ overstates its band gap.", "check_against_measurements": {"summary": "Against measurements on chalcogenide films and glasses, this method's mean error, and its root-mean-square error in a change, were: density 3% low and 4% (32 cases, and 1 with no value); Young's modulus 14% low and 20% (32 cases); index 7% high and 11% (18 cases); dielectric constant κ 4% high and 24% (8 cases, and 2 with no value); Tauc gap 22% low and 29% (27 cases). Over amorphous materials of all sorts, they were 1% high and 2% for 50 bond lengths, and 1% high and 13% for 53 coordination numbers. Between like materials the Tauc gap did no better than predicting no change. There were too few cases to judge dielectric constant κ. No formation energy or thermal conductivity was compared. The check didn't have the cap on the spectrum, or our DFT code's relaxation, spectra and levels, so the errors with those are untested.", "properties": {"density": {"bar": "met", "least_change_taken_as_resolved": "10%"}, "Young's modulus": {"bar": "missed, with an error in a change of 20%, against a bar of 13% and 44% for predicting no change", "least_change_taken_as_resolved": "22%"}, "refractive index": {"bar": "missed, with an error in a change of 11%, against a bar of 3.5% and 22% for predicting no change", "least_change_taken_as_resolved": "13%"}, "mean bond length": {"bar": "missed, with an error in a change of 2.7% among films, against a bar of 2% and 22% for predicting no change", "least_change_taken_as_resolved": "4%"}, "mean coordination number": {"bar": "missed, with an error in a change of 13% (15% among films), against a bar of 10% and 69% for predicting no change", "least_change_taken_as_resolved": "17%"}}, "failed": {"Tauc gap, between like materials": "an error in a change of 29%, against a bar of 9% and 24% for predicting no change"}}, "atoms_in_the_cell": {"Ge": 12, "Se": 37, "Te": 51}, "density_g_per_cm3": 5.201, "youngs_modulus_gpa": null, "mean_coordination": 2.38, "mean_bond_length_angstrom": 2.594, "formation_energy_ev_per_atom": 0.007, "refractive_index": 3.8, "tauc_gap_ev": 0.785, "bulk_modulus_gpa": null, "shear_modulus_gpa": null, "hse06_gap_between_levels_at_gamma_ev": 0.406, "failures": ["It gave no response to a field. As VASP had left it, its gap in r²SCAN is under 0.25 eV, which is too narrow for a finite field."], "structure_from_the_learned_potential": {"cubic_cell_side_angstrom": 14.935, "positions_angstrom": {"Ge": [[14.062, 10.383, 2.213], [8.023, 7.115, 1.911], [2.069, 12.072, 3.356], [11.934, 6.965, 11.075], [4.995, 7.646, 3.429], [0.763, 3.842, 4.135], [6.838, 9.424, 8.262], [10.322, 8.253, 8.059], [10.993, 13.452, 5.246], [4.988, 6.432, 8.917], [12.232, 9.925, 5.438], [3.379, 5.094, 5.977]], "Se": [[8.997, 14.623, 5.8], [13.511, 10.876, 14.888], [11.959, 14.871, 10.591], [4.644, 8.528, 7.9], [8.29, 3.262, 1.629], [6.909, 6.294, 3.844], [10.455, 6.278, 9.354], [1.873, 10.127, 9.291], [10.145, 6.146, 1.537], [0.881, 5.124, 2.112], [11.514, 13.672, 2.976], [13.749, 4.133, 9.152], [12.869, 14.388, 6.42], [14.584, 12.289, 3.527], [2.587, 14.368, 3.73], [11.946, 7.77, 6.358], [7.363, 9.352, 10.514], [5.376, 4.776, 7.185], [14.913, 5.455, 5.722], [0.761, 8.682, 2.425], [0.303, 6.9, 14.255], [6.606, 11.605, 7.433], [14.808, 12.408, 11.741], [10.335, 11.27, 5.934], [14.291, 1.985, 3.655], [6.649, 6.803, 14.883], [10.321, 1.122, 14.322], [8.59, 9.404, 2.265], [2.475, 11.261, 1.207], [1.539, 5.124, 7.489], [12.079, 9.432, 3.103], [6.42, 12.918, 1.061], [10.99, 10.241, 9.134], [2.986, 3.152, 4.65], [8.299, 8.192, 6.83], [3.07, 7.067, 4.696], [11.688, 5.459, 12.927]], "Te": [[5.354, 1.456, 2.279], [14.297, 9.872, 8.914], [9.158, 12.936, 1.928], [13.324, 12.846, 9.686], [0.184, 4.605, 12.856], [9.365, 12.303, 12.444], [2.967, 2.015, 13.157], [6.42, 14.748, 12.174], [5.519, 10.154, 4.085], [13.956, 6.783, 2.745], [1.07, 8.518, 12.456], [2.82, 0.271, 1.315], [14.541, 2.236, 10.88], [1.037, 1.102, 7.525], [11.459, 9.482, 11.658], [6.095, 10.607, 0.077], [2.37, 13.743, 6.985], [6.381, 12.632, 9.893], [14.462, 2.897, 0.139], [10.36, 1.881, 8.303], [10.984, 3.302, 10.695], [11.043, 13.645, 14.188], [0.979, 13.249, 0.061], [9.319, 9.692, 14.742], [4.416, 11.112, 12.875], [5.704, 0.296, 8.989], [9.521, 4.673, 14.342], [10.265, 2.465, 3.207], [2.178, 12.379, 10.631], [4.873, 14.784, 6.375], [3.098, 5.477, 10.455], [5.028, 3.748, 13.739], [3.947, 14.092, 13.122], [4.378, 3.956, 1.469], [10.141, 4.576, 4.932], [14.467, 10.984, 6.307], [8.595, 2.602, 11.98], [14.402, 0.586, 13.58], [7.009, 6.517, 10.551], [7.717, 1.047, 0.441], [7.446, 13.425, 4.098], [8.626, 3.65, 7.111], [12.014, 8.72, 14.7], [14.447, 6.368, 10.234], [2.249, 1.675, 10.034], [3.087, 10.607, 5.26], [12.592, 1.899, 5.646], [3.685, 7.717, 12.043], [4.31, 7.364, 0.873], [6.682, 3.587, 10.265], [9.576, 13.949, 10.175]]}}, "structure_relaxed_by_dft": {"cubic_cell_side_angstrom": 14.871, "positions_angstrom": {"Ge": [[13.985, 10.375, 2.145], [8.059, 7.063, 1.918], [2.041, 12.001, 3.276], [11.959, 7.002, 11.005], [5.02, 7.603, 3.476], [0.755, 3.815, 4.095], [6.818, 9.385, 8.234], [10.296, 8.212, 8.0], [10.809, 13.41, 5.107], [5.086, 6.312, 8.815], [12.159, 9.91, 5.341], [3.385, 5.043, 5.95]], "Se": [[8.825, 14.578, 5.726], [13.511, 10.768, 14.726], [11.836, 14.804, 10.561], [4.644, 8.405, 7.855], [8.314, 3.326, 1.544], [6.937, 6.264, 3.858], [10.556, 6.219, 9.254], [1.87, 10.107, 9.361], [10.173, 6.092, 1.649], [0.852, 5.178, 2.114], [11.209, 13.658, 2.818], [13.768, 4.031, 9.292], [12.731, 14.34, 6.216], [14.485, 12.322, 3.404], [2.632, 14.272, 3.688], [11.908, 7.76, 6.271], [7.346, 9.212, 10.483], [5.433, 4.66, 7.066], [14.791, 5.357, 5.712], [0.731, 8.681, 2.431], [0.34, 6.876, 14.208], [6.649, 11.564, 7.372], [14.547, 12.361, 11.714], [10.266, 11.223, 5.891], [14.346, 1.867, 3.512], [6.715, 6.716, 14.796], [10.378, 0.969, 14.443], [8.53, 9.39, 2.147], [2.453, 11.23, 1.155], [1.559, 5.17, 7.471], [11.975, 9.446, 3.001], [6.094, 12.683, 1.06], [10.93, 10.234, 9.045], [2.929, 3.064, 4.702], [8.255, 8.138, 6.786], [3.031, 6.946, 4.574], [11.794, 5.568, 12.889]], "Te": [[5.443, 1.621, 2.514], [14.263, 9.832, 8.786], [8.797, 12.869, 1.85], [13.137, 12.814, 9.582], [0.546, 4.527, 12.972], [9.034, 12.328, 12.325], [3.077, 2.099, 13.254], [6.357, 14.72, 12.148], [5.437, 10.098, 4.113], [13.796, 6.803, 2.755], [1.119, 8.444, 12.351], [3.022, 0.426, 1.327], [14.515, 2.104, 11.101], [1.016, 1.177, 7.61], [11.42, 9.515, 11.547], [6.058, 10.514, 14.678], [2.172, 13.702, 6.95], [6.297, 12.829, 9.722], [14.469, 2.97, 0.382], [10.462, 1.935, 8.311], [11.047, 3.345, 10.716], [10.88, 13.399, 14.079], [0.957, 13.45, 0.02], [9.463, 9.557, 14.598], [4.33, 11.121, 12.611], [5.711, 0.422, 8.542], [9.63, 4.598, 14.312], [10.281, 2.493, 3.276], [1.851, 12.482, 10.472], [4.67, 14.646, 6.11], [3.19, 5.253, 10.286], [5.171, 3.796, 13.852], [3.973, 13.983, 13.151], [4.29, 4.125, 1.604], [10.116, 4.66, 4.955], [14.376, 11.031, 6.183], [8.739, 2.535, 12.114], [14.026, 0.609, 13.786], [6.971, 6.447, 10.635], [7.788, 0.958, 0.67], [7.241, 13.3, 4.142], [8.696, 3.688, 7.121], [12.088, 8.582, 14.54], [14.48, 6.312, 10.242], [2.237, 1.545, 10.174], [2.978, 10.561, 5.252], [12.539, 1.932, 5.447], [3.67, 7.449, 11.934], [4.396, 7.268, 0.889], [6.584, 3.453, 10.655], [9.42, 13.882, 10.043]]}}, "structure_as_vasp_had_left_it": {"cubic_cell_side_angstrom": 14.881, "positions_angstrom": {"Ge": [[13.978, 10.36, 2.144], [8.029, 7.075, 1.926], [2.027, 11.988, 3.265], [11.966, 6.997, 11.029], [4.995, 7.618, 3.485], [0.772, 3.814, 4.085], [6.824, 9.413, 8.265], [10.298, 8.211, 8.029], [10.852, 13.415, 5.119], [5.079, 6.338, 8.835], [12.173, 9.9, 5.357], [3.382, 5.053, 5.963]], "Se": [[8.864, 14.588, 5.724], [13.494, 10.754, 14.735], [11.878, 14.819, 10.548], [4.647, 8.437, 7.873], [8.31, 3.318, 1.556], [6.915, 6.279, 3.874], [10.561, 6.208, 9.276], [1.877, 10.12, 9.366], [10.144, 6.097, 1.656], [0.877, 5.174, 2.099], [11.258, 13.659, 2.824], [13.777, 4.019, 9.305], [12.775, 14.359, 6.222], [14.478, 12.309, 3.408], [2.634, 14.259, 3.659], [11.916, 7.755, 6.302], [7.331, 9.229, 10.524], [5.432, 4.682, 7.086], [14.804, 5.358, 5.697], [0.727, 8.672, 2.421], [0.301, 6.894, 14.215], [6.69, 11.595, 7.402], [14.572, 12.378, 11.719], [10.291, 11.231, 5.909], [14.373, 1.864, 3.503], [6.676, 6.745, 14.815], [10.401, 0.994, 14.446], [8.516, 9.4, 2.171], [2.419, 11.203, 1.142], [1.545, 5.153, 7.477], [11.98, 9.411, 3.018], [6.16, 12.7, 1.024], [10.931, 10.235, 9.075], [2.955, 3.078, 4.692], [8.253, 8.153, 6.816], [3.011, 6.971, 4.609], [11.786, 5.55, 12.909]], "Te": [[5.428, 1.576, 2.475], [14.279, 9.83, 8.798], [8.859, 12.871, 1.84], [13.16, 12.803, 9.579], [0.528, 4.537, 12.99], [9.068, 12.348, 12.316], [3.051, 2.098, 13.255], [6.318, 14.805, 12.153], [5.428, 10.116, 4.118], [13.807, 6.78, 2.756], [1.083, 8.465, 12.357], [2.999, 0.401, 1.286], [14.546, 2.094, 11.113], [1.046, 1.192, 7.595], [11.401, 9.507, 11.581], [6.061, 10.508, 14.701], [2.177, 13.71, 6.933], [6.309, 12.901, 9.737], [14.489, 2.964, 0.424], [10.487, 1.933, 8.307], [11.074, 3.333, 10.734], [10.902, 13.426, 14.082], [0.899, 13.443, 0.023], [9.446, 9.584, 14.629], [4.424, 11.128, 12.561], [5.727, 0.458, 8.483], [9.61, 4.603, 14.324], [10.295, 2.498, 3.276], [1.863, 12.506, 10.467], [4.684, 14.629, 6.069], [3.179, 5.271, 10.3], [5.151, 3.794, 13.856], [3.957, 13.967, 13.149], [4.311, 4.101, 1.61], [10.111, 4.66, 4.966], [14.392, 11.033, 6.188], [8.742, 2.54, 12.12], [14.007, 0.612, 13.799], [6.98, 6.457, 10.642], [7.816, 0.954, 0.647], [7.295, 13.291, 4.14], [8.693, 3.686, 7.142], [12.065, 8.564, 14.567], [14.489, 6.308, 10.257], [2.262, 1.547, 10.167], [2.962, 10.566, 5.258], [12.557, 1.942, 5.452], [3.636, 7.466, 11.959], [4.348, 7.274, 0.905], [6.641, 3.463, 10.588], [9.444, 13.935, 10.045]]}}, "notes_on_the_results": {"why_null": "Values of youngs_modulus_gpa, bulk_modulus_gpa and shear_modulus_gpa that aren't known to be sound are left out."}, "run_times": ["melt and quench on a learned NEP in LAMMPS, and an anneal on PET-MAD-S 1.6, 6 runs (100 atoms): 850 to 1,045 s each on 4 vCPUs (AMD EPYC).", "r²SCAN+rVV10 relaxation in our DFT code, 6 runs (100 atoms): 131 to 306 s each on 8 vCPUs (AMD EPYC, Intel Xeon).", "r²SCAN optical spectrum and HSE06 levels in our DFT code, 6 runs (100 atoms): 129 to 183 s each on 16 vCPUs (AMD EPYC)."]}